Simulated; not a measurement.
{"formula": "SrFeOSe", "space_group": "Cmc2_1", "property": "magnetic ground state among collinear orders", "method": {"name": "r²SCAN", "program": "dft", "known_error": "On insulators without a U in our tests, it told rightly whether a magnet has a net moment or is an antiferromagnet in 124 of 135, missed measured ordered moments by 0.4 μB on average, and gave an order to 9 of 22 that really have none. Its competing phases and elements may have used any of our builds. Put on one zero, their energies agreed within 0.13 meV per atom in nine of ten, but about one magnetic run in fifty ended in another state."}, "notes": ["The moments are spins alone, and a site's is that within a sphere whose radius is about 0.4 of its atom's shortest bond.", "r²SCAN puts the magnetic metals Cr, Fe and Co too low in energy beside many of their compounds, so this crystal's energy above the hull may be too high."], "caution": "Some of these results are doubtful; see the notes after them.", "values": {"magnetic_order": "antiferromagnetic", "kind_of_order_is_decided_in_this_method": true, "net_moment_μB_per_formula_unit": 0.0, "site_moments_μB": {"Fe": [3.04, -3.04], "Se": [0.07, -0.07]}, "list_of_orders": [{"order": "the ground state's order (spins opposed in all of the Fe–Fe pairs at 3.33 Å, none at 4.14 Å, all at 6.49 Å and none at 6.89 Å)", "energy_meV_per_magnetic_atom": -112}, {"order": "spins opposed in all of the Fe–Fe pairs at 3.33 Å, none at 4.14 Å, none at 6.49 Å and all at 6.89 Å", "energy_meV_per_magnetic_atom": -111}, {"order": "spins opposed in all of the Fe–Fe pairs at 3.33 Å, all at 4.14 Å, half at 6.49 Å and half at 6.89 Å", "energy_meV_per_magnetic_atom": -95}, {"order": "spins opposed in half of the Fe–Fe pairs at 3.33 Å, none at 4.14 Å, half at 6.49 Å and none at 6.89 Å", "energy_meV_per_magnetic_atom": -57}, {"order": "parallel spins", "energy_meV_per_magnetic_atom": 0}]}, "structure": {"cell": {"a": 4.148, "b": 13.103, "c": 6.147}, "sites": [["Sr", "4a", 0, 0.1618, 0], ["Fe", "4a", 0, 0.4524, 0.1195], ["O", "4a", 0, 0.4353, 0.4264], ["Se", "4a", 0, 0.1514, 0.5003]], "relaxed_in": "r²SCAN", "starting_structure": "a calculated one from the Open Quantum Materials Database"}, "ground_state": {"method": "r²SCAN", "program": "dft", "energy_above_hull_meV_per_atom": 77}, "notes_on_the_results": {"notes": ["By their coarse meshes of k-points, the list's energies can be several meV off.", "Spins are opposed in all of the Fe–Fe pairs at 3.32 Å and in none at 4.15 Å. The spins form alternating (001) layers, 3.1 Å apart.", "This is the lowest state found from ten collinear starts. The list's distances and energies, per Fe, are from rougher runs with fewer k-points, on the structure relaxed from parallel spins. With the two compared states relaxed and with the full k-points, this state lies 121 meV per Fe below parallel spins. The list leaves out further states, from −56 up.", "Without a U, the gap in r²SCAN of a compound with moments on an open d shell can be several times too narrow."]}}